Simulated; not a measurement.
{"formula": "Cu3B7O13Br", "space_group": "F-43c", "property": "refractive index and optical absorption", "method": {"name": "r²SCAN by independent particles, moved to HSE06's gap, without excitons, local fields, phonons or spin–orbit coupling", "program": "dft", "known_error": "We have no test on magnets, and in our tests on 54 other crystals with direct gaps over 1.2 eV, it missed the refractive index measured below the gap by 3% on average."}, "notes": ["The onsets share the error of HSE06's gap. In our tests on nine magnetic oxides of copper, HSE06's gap was always wider than the measured one, by 1.4 eV on average.", "The remaining notes are on the crystal's structure and ground state.", "r²SCAN can choose the wrong magnetic order, or give one to a crystal that really has none."], "caution": "Some of these results are doubtful; see the notes after them.", "values": {"refractive_index_at_long_wavelengths": 1.83, "electronic_permittivity": 3.36, "refractive_index_at_589_nm": 1.88, "abbe_number": 20, "onset_of_direct_absorption_at_1_per_μm_eV": 3.16, "onset_above_band_gap_eV": 0.02, "onset_of_direct_absorption_at_10_per_μm_eV": 3.21, "direct_absorption_at_589_nm_per_μm": 0, "efficiency_of_an_ideal_solar_cell_0.5_μm_thick_by_direct_absorption_percent": 2.4}, "structure": {"cell": {"a": 11.952}, "sites": [["Cu", "24c", 0, 0.25, 0.25], ["B", "24d", 0.25, 0, 0], ["B", "32e", 0.081, 0.081, 0.081], ["O", "8a", 0, 0, 0], ["O", "96h", 0.0172, 0.0991, 0.1803], ["Br", "8b", 0.25, 0.25, 0.25]], "relaxed_in": "r²SCAN", "starting_structure": "a measured one from the Crystallography Open Database"}, "ground_state": {"method": "r²SCAN", "program": "dft", "energy_above_hull_meV_per_atom": 0, "magnetic_order": "antiferromagnetic"}, "notes_on_the_results": {"notes": ["Every transition is moved up by 2.22 eV, which makes the least direct gap 3.16 eV, as in HSE06. The band gap in HSE06 is 3.13 eV, and without phonons nothing is absorbed between the two.", "The transition across r²SCAN's least direct gap, at Γ, is forbidden or nearly so: its Kane energy 2|p|²/m is under 0.01 eV. No transition at that point up to 3.0 eV higher has a mean Kane energy of 1 eV. But absorption is strong just above that gap, so the transition across the least direct gap doesn't describe the edge.", "Up to 10 eV, the mean ε₂, smoothed by 0.1 eV, has 6 peaks, of which the lowest in energy and the most prominent are 1.3 at 3.3 eV, 1.4 at 4.6 eV, 2.3 at 7.1 eV and 4.0 at 9.6 eV.", "Sunlight (AM1.5G) offers 1.2 mA/cm² above the band gap of 3.13 eV, of which a film 500 nm thick on a mirror, with no reflection at its front, absorbs 0.9. With only the radiative loss of a perfect absorber with that gap, a film's efficiency would be 2.4%. That is as uncertain as the absorption near the edge.", "The shift exceeds the gap that it corrects, so the strength of the absorption near the edge is uncertain. Where that absorption is strong, the index is uncertain too, even at long wavelengths. In a magnet one shift for all transitions is crude, and those within an ion's own shell, which colour many such crystals, are missing.", "The remaining notes are on the crystal's structure and ground state.", "Without a U, the gap in r²SCAN of a compound with moments on an open d shell can be several times too narrow."]}, "run_times": {"this_property": ["HSE06 single point with band energies (48 atoms, 16 k-points, bands at 3 k-points, spin-polarised): 1.9 min on 16 vCPUs (AMD EPYC).", "r²SCAN single point with independent-particle optics (48 atoms, 5×5×5 k-mesh, 272 bands, k·p interpolation between the k-points, spin-polarised): 2.1 min on 16 vCPUs (AMD EPYC).", "r²SCAN single point with independent-particle optics (48 atoms, 5×5×5 k-mesh, 1 k-point for the optics, 57 empty bands, spin-polarised): 1.9 min on 16 vCPUs (AMD EPYC).", "Together these used 93 vCPU-minutes."]}}